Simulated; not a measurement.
{"formula": "Ag6Mo10O33", "space_group": "P-1", "property": "point defect", "of": {"defect": "F on O's site", "site": ["O", "2i", 0.1054, 0.6686, 0.0218]}, "method": {"name": "r²SCAN supercell at one k-point, searched from several starting structures in PBEsol, corrected for its size, and set against HSE06's band edges", "program": "VASP 6.6.1, with our DFT code for the band edges and the permittivity, and pydefect 0.10.1 for the correction"}, "notes": ["Charges from +1 to −1 were calculated, in a supercell of 98 atoms whose images lie 9.5 Å apart. There, at one mean-value k-point, away from Γ, VASP relaxed 13 defect structures with PBEsol, and then, with r²SCAN, the best at each charge that the defect held. A relaxation stops, often at its first step in the second functional, once it is predicted to gain under 4 meV more in the first or 8 meV in the second, and that gain is counted. One that runs out of steps may have up to 50 meV left. The size correction (after Kumagai and Oba) uses a static permittivity of 12 to 30 by axis. Of three sites it is on the one that is lowest at a charge of +1, by 0.03 and 0.47 eV in PBEsol. Its other charges were started only there, and on another site its levels may differ. Of the 17 sites that O has, only three were calculated.", "Only the nearest neighbours are listed, so longer bonds may be left out. In such a compound of Mo, HSE06's gap may be too wide as well as too narrow, and the levels' depths err with it. The edges' error also passes into the formation energies of charged states, and of those with a shallow or localised carrier.", "The remaining notes are on the crystal's structure and ground state.", "r²SCAN puts Cu's and Ag's filled d levels too high, so such a compound's gap is typically 0.8 to 1.5 eV too narrow, and can close."], "caution": "Some of these results are doubtful; see the notes after them.", "structure": {"cell": {"a": 7.527, "b": 8.18, "c": 11.269, "alpha": 83.68, "beta": 77.36, "gamma": 74.75}, "sites": [["Ag", "2i", 0.1606, 0.478, 0.2098], ["Ag", "2i", 0.347, 0.0146, 0.2474], ["Ag", "2i", 0.494, 0.4472, 0.7621], ["Mo", "2i", 0.0678, 0.7647, 0.5074], ["Mo", "2i", 0.1505, 0.2041, 0.97], ["Mo", "2i", 0.182, -0.0007, 0.6842], ["Mo", "2i", 0.2904, 0.797, 0.9836], ["Mo", "2i", 0.4348, 0.2281, 0.4922], ["O", "1a", 0, 0, 0], ["O", "2i", 0.0302, 0.0115, 0.3764], ["O", "2i", 0.0373, 0.6201, 0.6264], ["O", "2i", 0.0993, 0.1713, 0.7742], ["O", "2i", 0.1054, 0.6686, 0.0218], ["O", "2i", 0.1787, 0.2122, 0.1181], ["O", "2i", 0.1778, 0.6512, 0.3814], ["O", "2i", 0.1864, 0.1756, 0.5188], ["O", "2i", 0.215, 0.8273, 0.7879], ["O", "2i", 0.2574, 0.3539, 0.8887], ["O", "2i", 0.2937, 0.8242, 0.5303], ["O", "2i", 0.327, 0.8006, 0.1301], ["O", "2i", 0.3484, 0.0065, 0.9208], ["O", "2i", 0.3915, 0.3826, 0.5917], ["O", "2i", 0.4049, 0.3306, 0.3531], ["O", "2i", 0.4432, 0.0148, 0.6216], ["O", "2i", 0.4839, 0.6509, 0.9147]], "relaxed_in": "r²SCAN", "starting_structure": "a calculated one from the Materials Project"}, "values": {"host_band_gap_eV": 3.12, "stable_charges": [1, 0], "further_charges_may_be_stable": true, "transition_levels": [{"charges": "+1/0", "above_valence_band_eV": 2.46, "below_conduction_band_eV": 0.66, "kind": "electron localised at the defect"}], "formation_energy_with_fermi_level_at_valence_band_top_eV": {"+1": -1.05, "0": 1.41, "-1": 4.66}, "formation_energy_with_fermi_level_in_mid_gap_eV": 0.51, "growth_for_these_energies": {"chemical_potentials_from_elements_at_0_K_eV": {"F": -2.61, "O": -1.07}, "in_equilibrium_with": ["the phases into which the crystal would decompose, in its place", "elemental Ag", "solid MoO₃ from the Materials Project", "solid Ag₄Mo₅O₁₇ (structure by analogy)", "solid AgMoO₃F (structure by analogy)"]}, "unpaired_electrons": {"+1": 0, "0": 1}, "capture_of_a_carrier": {"charge_before": 0, "captures": "hole", "zero_phonon_line_eV": 2.46, "relaxation_energy_eV": 0.62, "mean_phonon_energy_meV": 70, "huang_rhys_factor": null, "classical_barrier_to_nonradiative_capture_eV": 1.37, "emission_peak_if_radiative_eV": 1.84, "emission_width_at_300_K_eV": 0.52}}, "ground_state": {"method": "r²SCAN", "program": "our DFT code", "energy_above_hull_meV_per_atom": 15, "magnetic_order": "none"}, "notes_on_the_results": {"notes": ["Aligned by the mean electrostatic potential, HSE06's valence-band top lies 0.76 eV below r²SCAN's, and its conduction-band bottom 0.36 eV above r²SCAN's, whose gap is 2.00 eV with the supercell's settings. Unless it is said below, a deep level stays put while those edges move, so its depth changes by that edge's shift.", "At the level (+1/0) the electron is localised on a single Mo (one with 1 F and 5 O neighbours). Its energy is taken from the orbital that it fills, in the distorted cell with that orbital empty, since r²SCAN would spread it out, and moves with the conduction-band bottom from r²SCAN to HSE06. It isn't known whether the defect can turn negative, since no starting structure put a second electron into the first one's distortion.", "At a charge of +1, it has 2 Mo at 2.07 to 2.10 Å and 1 O at 2.53 Å, where O had 2 Mo at 1.91 Å and 1 O at 2.62 Å. At a charge of 0 the defect has the localised electron. 60% of its orbital is on one Mo, with 13% on one O nearby. The Mo's 5 bonds to O, of 1.72 to 2.34 Å, change by between −0.04 and +0.09 Å, and its bond to F, of 2.07 Å, lengthens by 0.05 Å.", "At a charge of −1 it or the atoms near it can rearrange, but the best such structure that was found misses being stable by 0.13 eV where it comes nearest: it has 2 Mo at 2.18 Å, 1 Ag at 2.35 Å and 1 O at 2.62 Å, where O had 2 Mo at 1.91 Å, 1 Ag at 2.53 Å and 1 O at 2.74 Å, and lies 0.6 Å off the site.", "By these energies the crystal can't form from O₂ at 1000 K and 1 bar (−1.10 eV for O), so, of the growths that its competing phases allow, the one that needs the least of that gas is taken, whether or not it is the best. These energies put the crystal 15 meV per atom above its competing phases of other formulas, which is within the functional's error, so it is taken as level with them, which narrows the chemical potentials' range or fixes them.", "At a charge of 0 the defect can capture a hole from the valence-band top, which frees 2.46 eV. The atoms then move, by 3.4 amu^½ Å in mass-weighted distance, and give 0.62 eV to phonons, so the emission peaks at 1.84 eV. Of that relaxation, 0.21 eV is the correction for the cell's size, mostly for the ions' polarisation beyond it. The motion and its forces are only those within the cell. By the forces that set off that motion, the phonons' mean energy is 70 meV, and so the Huang–Rhys factor is 8.8. That makes the band 0.49 eV wide at half its height in the cold, and 0.52 eV at 300 K. The two states' parabolas cross 1.4 eV up, which is the classical barrier to capture without light. Any error in HSE06's gap passes into these energies. Stiff modes rule the phonons' mean energy, and far softer ones the atoms' motion, so that Huang–Rhys factor can't be trusted. The hole is taken from its band's edge, though by this method it first traps itself in this crystal, by 0.72 eV, which would lower the zero-phonon line by as much. In our tests in GaN, this method's emission peaks were 0.15 to 0.9 eV too low.", "By this method an electron also traps itself in the perfect crystal, by 0.36 eV, so no more than the rest of its depth binds it to the defect.", "With the Fermi level less than 1.05 eV above the valence-band top its energy is below zero, so it would form until it had pushed the Fermi level back."], "on_the_method": {"known_error": "Twenty donors' levels were 0.15 eV from measured ones on average, but the seven deeper than 0.1 eV were 0.4 off and the worst 1.4; formation energies were 0.5 eV off for Schottky and Frenkel pairs, nearly all in halides, and a like calculation of neutral oxygen vacancies was 0.8 eV off."}}, "run_times": {"this_property": ["Our DFT code, r²SCAN single point (49 atoms, 18 k-points): 11 s on 16 vCPUs (AMD EPYC).", "Our DFT code, HSE06 single point with band energies (49 atoms, 18 k-points, bands at 4 k-points): 8.1 min on 32 vCPUs (AMD EPYC).", "Our DFT code, r²SCAN single point with band energies (49 atoms, 32 k-points, bands at 4 k-points): 18 s on 16 vCPUs (AMD EPYC).", "Our DFT code, r²SCAN DFPT Γ-point phonons, permittivity and Born charges with their ground state (49 atoms, 32 k-points, further k-points of its own for the field's response): 8.8 min on 16 vCPUs (AMD EPYC).", "Our DFT code, r²SCAN DFPT Γ-point phonons with their ground state (49 atoms, 96 k-points): 34 min on 16 vCPUs (AMD EPYC).", "pydefect, finite-size charge corrections, 15 runs: 3 to 7 s each on 4 vCPUs (Intel Xeon), summing to 56 s.", "Its runs, timed or not, include those on the perfect crystal, and any on an element, but not those behind its hull of competing phases."]}}